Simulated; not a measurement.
{"formula": "GaAl7O12", "space_group": "R-3", "property": "point defect", "of": {"defect": "Cl on O's site", "site": ["O", "18f", 0.0025, 0.1565, 0.2523]}, "method": {"name": "r²SCAN supercell at one k-point, searched from several starting structures in PBEsol, corrected for its size, and set against HSE06's band edges, with the energies of the states that are stable or nearly so from a larger supercell of 160 atoms", "program": "VASP 6.6.1, with our DFT code for the band edges and the permittivity, and pydefect 0.10.1 for the correction", "known_error": "Twenty donors' levels were 0.15 eV from measured ones on average, but the seven deeper than 0.1 eV were 0.4 off and the worst 1.4; formation energies were 0.5 eV off for Schottky and Frenkel pairs, nearly all in halides, and a like calculation of neutral oxygen vacancies was 0.8 eV off; those tests had no larger supercell."}, "notes": ["Cl₂ and O₂ are taken as no richer than at 1000 K and 1 bar, and all else is at 0 K.", "The remaining notes are on the crystal's structure and ground state.", "The gap in r²SCAN is typically 20 to 30% too narrow, by our tests."], "caution": "Some of these results are doubtful; see the notes after them.", "structure": {"cell": {"a": 9.575, "c": 13.056}, "sites": [["Ga", "6c", 0, 0, 0.1435], ["Al", "6c", 0, 0, 0.3511], ["Al", "18f", 0.0017, 0.5011, 0.1475], ["Al", "18f", 0.0024, 0.5004, 0.3514], ["O", "18f", 0.0005, 0.347, 0.7513], ["O", "18f", 0.0025, 0.1565, 0.2523], ["O", "18f", 0.0138, 0.179, 0.5833], ["O", "18f", 0.0139, 0.8276, 0.0815]], "relaxed_in": "r²SCAN", "starting_structure": "an ordered model of a disordered alloy, made by putting other elements into a structure from the Materials Project or the Crystallography Open Database and relaxing it with the learned potential PET-OMat"}, "values": {"host_band_gap_eV": 7.4, "stable_charges": [1, 0, -1], "transition_levels": [{"charges": "+1/0", "above_valence_band_eV": 5.83, "below_conduction_band_eV": 1.58, "kind": "electron localised at the defect"}, {"charges": "0/-1", "above_valence_band_eV": null, "below_conduction_band_eV": null}], "formation_energy_with_fermi_level_at_valence_band_top_eV": {"+1": 0.37, "0": 6.2, "-1": 12.94, "-2": 20.43, "-3": 27.79}, "formation_energy_with_fermi_level_in_mid_gap_eV": 4.07, "growth_for_these_energies": {"favours_the_defect": "most", "chemical_potentials_from_elements_at_0_K_eV": {"Cl": -1.74, "O": -3.36}, "in_equilibrium_with": ["the phases into which the crystal would decompose, in its place", "solid Al₂O₃ from the Materials Project", "solid GaO from our own calculations", "solid GaOCl from the Materials Project"]}, "unpaired_electrons": {"+1": 0, "0": 1, "-1": 0}, "capture_of_a_carrier": {"charge_before": 0, "captures": "hole", "zero_phonon_line_eV": 5.82, "relaxation_energy_eV": 1.73, "mean_phonon_energy_meV": 72, "huang_rhys_factor": 24.1, "classical_barrier_to_nonradiative_capture_eV": 2.43, "emission_peak_if_radiative_eV": 4.1, "emission_width_at_300_K_eV": 0.88}}, "ground_state": {"method": "r²SCAN", "program": "our DFT code", "energy_above_hull_meV_per_atom": 8, "magnetic_order": "none"}, "notes_on_the_results": {"notes": ["Charges from +1 to −3 were calculated, in a supercell of 80 atoms whose images lie 9.6 Å apart. There, at one mean-value k-point, away from Γ, VASP relaxed 48 defect structures with PBEsol, and then, with r²SCAN, the best at each charge that the defect held. A relaxation stops, often at its first step in the second functional, once it is predicted to gain under 4 meV more in the first or 8 meV in the second, and that gain is counted. One that runs out of steps may have up to 50 meV left. The size correction (after Kumagai and Oba) uses a static permittivity of 9.6 to 12.0 by axis. Each of three sites of O had its own search through the charges. The numbers here are for the site O2, on which the defect costs least in r²SCAN, to within 0.05 eV, at a charge of 0. Of the four sites that O has, only three were calculated.", "Aligned by the mean electrostatic potential, HSE06's valence-band top lies 0.88 eV below r²SCAN's, and its conduction-band bottom 0.15 eV above r²SCAN's, whose gap is 6.37 eV with the supercell's settings. Unless it is said below, a deep level stays put while those edges move, so its depth changes by that edge's shift.", "With r²SCAN, VASP also relaxed the states that are stable or nearly so in a larger supercell, of 160 atoms whose images lie 11.9 Å apart, and corrected them likewise. That changed their energies by +0.01 eV at +1, −0.09 eV at 0 with the electron trapped, −0.11 eV at −1, −0.08 eV at −2 and +0.07 eV at −3. The results include those changes, while the structures, the relaxation that follows a capture and any other state's energy are the first cell's. Counting from the valence-band top, the first cell alone gave (+1/0) at 5.92 eV; (0/−1) unsettled at 6.76 eV; (−1/−3) at 7.33 eV.", "At the level (+1/0) the electron is localised on a single Ga (one with 1 Cl and 5 O neighbours). Its energy is taken from the orbital that it fills, in the distorted cell with that orbital empty, since r²SCAN would spread it out, and moves with the conduction-band bottom from r²SCAN to HSE06. The level (0/−1) isn't settled, since if the localised electron comes out too deep, it comes out too near the conduction band. The crossing (+1/−1) doesn't depend on that, and lies 6.29 eV above the valence-band top.", "At a charge of +1, it has 3 Al at 2.12 to 2.25 Å and 1 Ga at 2.30 Å, where O had 3 Al at 1.85 to 1.97 Å and 1 Ga at 2.06 Å. At a charge of −1, it has 3 Al at 2.13 to 2.21 Å, where O had 3 Al at 1.85 to 1.97 Å and 1 Ga at 2.06 Å (of which 1 Ga is now 2.88 Å away), and one Ga atom has moved 1.3 Å away from the defect's site. At a charge of 0 the defect has the localised electron. 49% of its orbital is on one Ga, with 34% in all on three O nearby. The Ga's 5 bonds to O, of 1.83 to 2.16 Å, lengthen by between 0.08 and 0.31 Å, and its bond to Cl, of 2.30 Å, lengthens by 0.13 Å. The Ga moves 0.29 Å relative to those neighbours.", "At a charge of −3 it or the atoms near it can rearrange, but the best such structure that was found misses being stable by 0.04 eV where it comes nearest: it has 3 Al at 2.15 to 2.21 Å and 1 O at 2.60 Å, where O had 3 Al at 1.85 to 1.97 Å, 1 Ga at 2.06 Å and 1 O at 2.58 Å (of which 1 Ga is now 2.87 Å away), and 2 Ga atoms have moved 1.0 to 1.3 Å off their sites.", "These energies put the crystal 8 meV per atom above its competing phases of other formulas, which is within the functional's error, so it is taken as level with them, which narrows the chemical potentials' range or fixes them.", "At a charge of 0 the defect can capture a hole from the valence-band top, which frees 5.82 eV. The atoms then move, by 2.8 amu^½ Å in mass-weighted distance, and give 1.73 eV to phonons, so the emission peaks at 4.10 eV. Of that relaxation, 0.44 eV is the correction for the cell's size, mostly for the ions' polarisation beyond it. The motion and its forces are only those within the cell. By the forces that set off that motion, the phonons' mean energy is 72 meV, and so the Huang–Rhys factor is 24. That makes the band 0.83 eV wide at half its height in the cold, and 0.88 eV at 300 K. The two states' parabolas cross 2.4 eV up, which is the classical barrier to capture without light. Any error in HSE06's gap passes into these energies. Stiff modes rule the phonons' mean energy, so the Huang–Rhys factor is a lower bound. The hole is taken from its band's edge, though by this method it first traps itself in this crystal, by 0.85 eV, which would lower the zero-phonon line by as much. In our tests in GaN, this method's emission peaks were 0.15 to 0.9 eV too low.", "The levels on the other sites are only for information, and are from r²SCAN's energies in the first supercell, counted from HSE06's valence-band top. On O1 it costs 0.05 eV less in mid-gap, and has (+1/0) at 6.27 eV. On O3 it costs 0.12 eV more in mid-gap, and has (+1/0) at 6.29 eV; (0/−1) unsettled at 7.07 eV.", "By this method an electron also traps itself in the perfect crystal, by 0.56 eV, so no more than the rest of its depth binds it to the defect.", "These numbers aren't settled, and are only for information. Counted from the valence-band top, the runs put the level (0/−1) at 6.75 eV.", "The charge 0 may not be stable, since its electron moves with a band edge that may lie far beyond HSE06's. Only the nearest neighbours are listed, so longer bonds may be left out. An element's sites are numbered in the order in which the structure lists them. HSE06 often makes so wide a gap too narrow, by a few tenths of an eV or, in the widest, by over 2 eV, so levels may lie further from one edge or both than is given, and one just inside the true gap may be missed. The edges' error also passes into the formation energies of charged states, and of those with a shallow or localised carrier."]}, "run_times": {"this_property": ["Our DFT code, r²SCAN single point (40 atoms, 32 k-points): 21 s on 4 vCPUs (AMD EPYC 7R32).", "Our DFT code, HSE06 single point with band energies (40 atoms, 3×3×3 k-mesh, bands at 4 k-points): 71 s on 16 vCPUs (AMD EPYC 9R45).", "Our DFT code, r²SCAN single point with band energies (40 atoms, 54 k-points, bands at 4 k-points): 31 s on 4 vCPUs (AMD EPYC 7R43).", "Our DFT code, r²SCAN DFPT Γ-point phonons, permittivity and Born charges with their ground state (40 atoms, 32 k-points, further k-points of its own for the field's response): 69 s on 16 vCPUs (AMD EPYC).", "pydefect, finite-size charge corrections, 68 runs: 2 to 4 s each on 4 vCPUs, summing to 2.5 min.", "Its runs, timed or not, include those on the perfect crystal, and any on an element, but not those behind its hull of competing phases."]}}